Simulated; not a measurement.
{"formula": "Rb2VOF5", "space_group": "I4mm", "property": "orbital make-up of the electronic states", "method": {"name": "r²SCAN, with Löwdin's projections of the states", "program": "our DFT code", "known_error": "In our tests on 61 crystals, our DFT code and VASP agreed within 0.05 eV on a centre and 1 point on a share nine times in ten, but another choice of orbitals often changes a share by 10 to 60% of itself, and typically moves a centre by 0.1 eV, or by 0.3 for an early metal's d and 0.7 for a metal's p."}, "notes": ["Our DFT code projects the states on free atoms' orbitals, made orthogonal by Löwdin's method, and our own script averages over energy, so counts and shares are approximate.", "A shell's centre is the mean energy of the middle 80% of its filled states, over all its element's atoms, and its marks are the means around their 10% and 90% points. Its count includes its share of the bonds, so a formally empty shell has one too.", "What a shell has below the lowest energy that is counted, as in the 2s bands of N, O and F, is left out, so its count can be short.", "Energies are from the valence-band top, and states are counted down to −12 eV, or −17 for Rb 4p. A shell may have gaps between its marks, so its centre is a mean and needn't be a level. Weight in a distant band can pull a mark far out, and the centre too.", "The shares of the highest filled and the lowest empty state are means over any states that are degenerate with them. Those within 0.3 eV can differ, since a flatter band nearby can outweigh that state.", "The rest of the states lies in shells that aren't named, such as most elements' outer s, or in no orbital, as between the atoms. Most metals' empty p shells aren't projected on, so their neighbours' counts and shares take in part of that weight.", "These states are calculated without spin–orbit coupling, which would split Rb 4p.", "The remaining notes are on the crystal's structure and ground state.", "In a chromate or an alkali metal's vanadate, the gap in r²SCAN can be too wide, as four were by 15 to 23% in our tests."], "values": {"filled_shells": {"Rb 4p": {"electrons_per_atom": 6.0, "centre_eV": -6.93, "lower_mark_eV": -7.1, "upper_mark_eV": -6.6}, "V 3d": {"electrons_per_atom": 2.7, "centre_eV": -3.07, "lower_mark_eV": -3.7, "upper_mark_eV": -1.3}, "O 2p": {"electrons_per_atom": 4.6, "centre_eV": -1.1, "lower_mark_eV": -2.9, "upper_mark_eV": -0.1}, "F 2p": {"electrons_per_atom": 5.6, "centre_eV": -1.74, "lower_mark_eV": -3.4, "upper_mark_eV": -0.1}}, "shares_within_0.3_eV_of_the_valence_band_top_percent": {"F 2p": 82, "O 2p": 15, "V 3d": 1, "the rest": 2}, "shares_within_0.3_eV_of_the_conduction_band_bottom_percent": {"V 3d": 78, "F 2p": 19, "the rest": 2}, "shares_of_the_highest_filled_state_percent": {"F 2p": 91, "O 2p": 6, "V 3d": 2, "the rest": 1}, "shares_of_the_lowest_empty_state_percent": {"V 3d": 79, "F 2p": 18, "the rest": 3}}, "structure": {"cell": {"a": 5.95, "c": 8.766}, "sites": [["Rb", "4b", 0, 0.5, 0], ["V", "2a", 0, 0, 0.2395], ["O", "2a", 0, 0, 0.0555], ["F", "2a", 0, 0, 0.4647], ["F", "8c", 0.2171, 0.2171, 0.2604]], "relaxed_in": "r²SCAN", "starting_structure": "a calculated one from the Alexandria database"}, "ground_state": {"method": "r²SCAN", "program": "our DFT code", "energy_above_hull_meV_per_atom": 0, "magnetic_order": "none"}, "notes_on_the_results": {"notes": ["The highest energy at which Rb 4p holds most of the states is −6.68 eV, and the next band begins 2.90 eV above that."]}, "run_times": {"this_property": ["Our DFT code, r²SCAN single point with density of states (9 atoms, 6×6×6 k-mesh, 13×13×13 k-mesh for the density of states): 17 s on 16 vCPUs (Intel Xeon)."]}}